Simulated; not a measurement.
{"formula": "La2CoCuAg", "space_group": "P2_1/m", "property": "magnetic moments under pressure", "method": {"name": "r²SCAN, from cells of slightly less and more volume with the shape and atoms relaxed, at 0 K", "program": "dft", "known_error": "In our tests of r²SCAN on three strongly magnetic metals, the net moment's fall with pressure was within 12% of the measured one in two of them, but three times too small in YFe₂, and in 29 crystals whose d ln m/d ln V was 1 or more, another meta-GGA found no magnetic order in half, and typically differed by a factor of two in the rest."}, "notes": ["The remaining notes are on the crystal's structure and ground state.", "r²SCAN puts the magnetic metals Cr, Fe and Co too low in energy beside many of their compounds, so one that has been made can seem unstable, most of all where that element is among its competing phases.", "r²SCAN can give a metal moments that are too large, or that the real one lacks, and can choose the wrong order."], "caution": "The crystal's structure or ground state is in some doubt; see the notes after the results.", "values": {"log_moment_slope_with_log_volume": 0.84, "hydrostatic_bulk_modulus_GPa": 51.6}, "structure": {"cell": {"a": 7.932, "b": 4.077, "c": 7.541, "beta": 103.8}, "sites": [["La", "2e", 0.1537, 0.25, 0.3536], ["La", "2e", 0.2845, 0.25, 0.897], ["Co", "2e", 0.9403, 0.25, 0.9529], ["Cu", "2e", 0.6252, 0.25, 0.7723], ["Ag", "2e", 0.57, 0.25, 0.3848]], "relaxed_in": "r²SCAN", "starting_structure": "a calculated one from the Alexandria database"}, "ground_state": {"method": "r²SCAN", "program": "dft", "energy_above_hull_meV_per_atom": 52, "magnetic_order": "antiferromagnetic", "kind_of_order_is_decided_in_this_method": false}, "notes_on_the_results": {"notes": ["With 2% less and more volume (steps of 0.02 in ln V), and the shape and atoms relaxed, in the same magnetic order, the pressure changes by +1.07 and −0.99 GPa, which is a bulk modulus of 51.6 GPa. Each 1% of volume changes a by 0.41%, b by 0.16% and c by 0.48%, and the angles too.", "The integral of the spin density's size, which is 0.46 μB per atom, changes by −1.64% when squeezed and by +1.72% when stretched, so d ln m/d ln V is 0.84.", "The remaining notes are on the crystal's structure and ground state.", "The crystal's relaxation moved far from the starting structure.", "The magnetic order is undecided, since the lowest states are too close to rank with confidence."]}, "run_times": {"this_property": ["r²SCAN relaxation in a fixed cell, 7 runs (20 atoms, 210 k-points, spin-polarised): from 2.8 min (1 step) to 7.5 min (4 steps) on 16 vCPUs (Intel Xeon), summing to 32 min."]}}